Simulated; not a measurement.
{"formula": "VSiO3", "space_group": "C2/c", "property": "effective masses", "method": {"name": "r²SCAN+U without spin–orbit coupling or phonons, as the bare bands' conductivity masses, averaged over each edge's carriers at 300 K", "program": "The DFT code and BoltzTraP2 26.3.1"}, "notes": ["A carrier's mass is the harmonic mean over directions.", "The distance to the next band is the least at one k-point, among the states within 0.1 eV of the edge.", "The moments are held in their order, which a real crystal may have lost at 300 K. Another order, even of nearly the same energy, can halve or double a heavy mass.", "Values are capped at 50 mₑ. A heavier mass is only rough, and the interpolation's noise can make it far too light.", "These masses can depend strongly on the U, and with the same U two codes differed by a quarter in one of our tests. Real carriers in such a crystal may hop as small polarons, which are left out.", "Coordinates of k are in the reciprocal axes of the conventional cell.", "The remaining notes are on the crystal's structure and ground state.", "In our tests on oxides, the gap in r²SCAN with a U missed measured ones by 0.5 eV on average, and was about as often too wide as too narrow.", "r²SCAN+U can choose the wrong magnetic order, or give one to a crystal that really has none."], "caution": "Some of these results are doubtful; see the notes after them.", "structure": {"cell": {"a": 9.578, "b": 8.985, "c": 4.973, "beta": 100.28}, "sites": [["V", "4e", 0, 0.0936, 0.25], ["V", "4e", 0, 0.7263, 0.25], ["Si", "8f", 0.2007, 0.4103, 0.2916], ["O", "8f", 0.1248, 0.2679, 0.1453], ["O", "8f", 0.1272, 0.0928, 0.6483], ["O", "8f", 0.1475, 0.4434, 0.5891]], "relaxed_in": "r²SCAN+U (U = 1 eV on V)", "starting_structure": "a calculated one from the Materials Project"}, "values": {"electron_mass_mₑ": 0.47, "electron_masses_by_direction_mₑ": {"at 17° from [10−1]": 0.43, "along b": 0.46, "at 19° from [101]": 0.53}, "electron_density_of_states_mass_mₑ": 0.46, "effective_density_of_conduction_states_at_300_K_per_cm3": 7.9e+18, "conduction_bottom_at": "Γ", "distance_to_the_next_conduction_band_of_its_spin_eV": 0.54, "hole_mass_mₑ": "over 50", "hole_masses_by_direction_mₑ": {"along b": "over 50", "at 23° from c": "over 50", "at 4° from [101]": "over 50"}, "hole_density_of_states_mass_mₑ": 29, "effective_density_of_valence_states_at_300_K_per_cm3": 4e+21, "valence_top_at": "zone-boundary point k = (1, 0, −0.5)", "distance_to_the_next_valence_band_of_its_spin_eV": 0.04}, "ground_state": {"method": "r²SCAN+U", "program": "dft", "energy_above_hull_meV_per_atom": 19, "magnetic_order": "antiferromagnetic"}, "notes_on_the_results": {"notes": ["Holes, whose edge lies at the zone-boundary point k = (1, 0, −0.5): 86 mₑ along b, 100 at 23° from c and 150 at 4° from [101], with a harmonic mean of 110. Their density-of-states mass, with all bands and valleys, is 29.2 mₑ. At the edge's own wavevector, the next band of its spin lies 0.16 eV lower. Among the states within 0.1 eV of the edge, that vertical distance falls to about 0.04 eV.", "HSE06 puts the valence top at zone-boundary point k = (1, 0, 0), so the holes' masses may differ from these."], "on_the_method": {"known_error": "We have no test on magnets or on bands as narrow as its holes', whose masses depend strongly on the functional and the U, and whose real carriers often hop as small polarons."}}, "run_times": {"this_property": ["r²SCAN+U single point with band energies, 5 runs (20 atoms, 196 k-points, spin-polarised): from 32 s (bands at 88 k-points) to 71 s (bands at 320 k-points) on 16 vCPUs (AMD EPYC), summing to 4.0 min.", "BoltzTraP2, band interpolation and Boltzmann transport (20 atoms, 12 bands, 286 irreducible k-points): 9 s on 4 vCPUs (AMD EPYC).", "Together these used 65 vCPU-minutes."]}}